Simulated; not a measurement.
{"formula": "GaAsO4", "space_group": "C222_1", "property": "relaxed structure and formation energy", "method": {"name": "r²SCAN", "program": "dft", "known_error": "On oxides and halides in our tests, it missed measured formation enthalpies by 0.07 eV per atom and volumes by 1% on average. Its competing phases and elements may have used any of our builds. Put on one zero, their energies agreed within 0.13 meV per atom in nine of ten, but about one magnetic run in fifty ended in another state."}, "notes": ["A learned potential took the relaxation's first steps, and DFT finished it. No distortion of lower symmetry was looked for, except any that an order of spins or orbitals brings, so the crystal may be unstable against one.", "The hull is built from a list of measured and predicted phases of these elements, in the same method. Most of those were relaxed by a learned potential and then loosely by DFT, which in a few left the potential's cell as it was.", "A label such as O1 counts that element's sites, in the structure's order.", "The formation energy is relative to α-Ga, black As (not its usual form) and O₂ molecules.", "A real form can lie above another if it is made at high pressure or temperature. DFT can also misrank two forms, as r²SCAN puts rutile above anatase, and hcp Co above bcc.", "The gap in r²SCAN is typically 20 to 30% too narrow, by our tests."], "structure": {"cell": {"a": 7.045, "b": 7.067, "c": 7.144}, "sites": [["Ga", "4a", 0.1755, 0, 0], ["As", "4b", 0, 0.3291, 0.25], ["O", "8c", 0.0215, 0.2025, 0.0515], ["O", "8c", 0.1922, 0.4671, 0.282]], "relaxed_in": "r²SCAN", "before_relaxation": {"source": "a calculated one from the Materials Project", "space_group": "C222_1", "cell": {"a": 7.024, "b": 7.048, "c": 7.142}, "sites": [["Ga", "4a", 0.1723, 0, 0], ["As", "4b", 0, 0.3324, 0.25], ["O", "8c", 0.0187, 0.2051, 0.0499], ["O", "8c", 0.1945, 0.4705, 0.2804]]}}, "values": {"formation_energy_eV_per_atom": -1.637, "energy_above_hull_meV_per_atom": 13, "cohesive_energy_eV_per_atom": 4.48, "band_gap_eV": 4.16, "gap_is_direct": true, "least_direct_gap_eV": 4.16, "density_g_per_cm3": 3.9, "volume_Å3_per_atom": 14.82, "magnetic_order": "none", "dimensions_of_bonding": 3, "is_polar": false, "nearest_neighbours_Å": {"As–O": 1.68, "Ga–O": 1.83}, "neighbours": {"Ga": "4 O at 1.83 Å [GaO₄ tetrahedron, angles 103 to 119°]", "As": "4 O at 1.68 Å [AsO₄ tetrahedron, angles 105 to 116°]", "O1": "1 As at 1.68 Å and 1 Ga at 1.83 Å (As–O–Ga 130°)", "O2": "1 As at 1.68 Å and 1 Ga at 1.83 Å (As–O–Ga 127°)"}, "lowest_mixture_of_other_formulas": [{"formula": "Ga3O3(AsO4)", "space_group": "R3m", "share_of_atoms": 0.611, "formation_energy_eV_per_atom": -1.832, "structure_is_by_analogy": true}, {"formula": "As2O5", "space_group": "P2_12_12_1", "share_of_atoms": 0.389, "formation_energy_eV_per_atom": -1.209, "structure_is_from": "the Materials Project"}], "energy_above_that_mixture_meV_per_atom": -47}, "measured": ["Measured on GaAsO4 (hexagonal, P3121): density 4.2 g/cm³.", "Measured on GaAsO4 (hexagonal, P3121): density 4.2 g/cm³ (calculated from X-ray cell).", "Measured on GaAsO4 (P3121): formation enthalpy -240.6 kcal/mol (298 K).", "Measured on GaAsO4 (P3121): formation enthalpy -1.739 eV/atom (298 K).", "Measured on GaAsO4 (P3121): volume 13.63 Å³/atom (293 K, diffraction)."], "notes_on_the_results": {"notes": ["Through its 4 O, Ga shares corners with 4 As. Through its 4 O, As shares corners with 4 Ga.", "The crystal lies 13 meV per atom above another structure of this formula, a measured one (COD 1518033) in space group P3_121. That structure has a formation energy of −1.650 eV per atom and 13.8 Å³ per atom, and is listed with 18 atoms in its primitive cell. On its own mesh of k-points, that structure's gap is 4.1 eV in r²SCAN.", "The relaxed crystal is itself among the listed phases, one from the Materials Project, and the Materials Project or the COD lists a sample in its space group.", "No moments survive from a start with parallel spins.", "The band gap is direct, at Γ."]}, "run_times": {"relaxation_and_ground_state": ["r²SCAN single point (12 atoms, 72 k-points, spin-polarised): 15 s on 16 vCPUs (Intel Xeon).", "r²SCAN single point (12 atoms, 216 k-points): 30 s on 4 vCPUs (Intel Xeon).", "r²SCAN relaxation (12 atoms, 72 k-points, 6 steps): 9 s on 16 vCPUs (Intel Xeon).", "r²SCAN single point with band energies, 2 runs (12 atoms, 72 k-points): 12 s (bands at 4 k-points) and 29 s (bands at 79 k-points) on 4 vCPUs (Intel Xeon).", "Together these used 11 vCPU-minutes."]}}